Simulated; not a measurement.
{"formula": "Mg4RhBi", "space_group": "C2/c", "property": "electric field gradients and quadrupole couplings", "method": {"name": "r²SCAN", "program": "dft", "known_error": "In our tests on 74 crystals, 83 quadrupole couplings of various elements lay typically 10% from the measured ones, and within 25% four times in five, though small ones can be far off."}, "notes": ["The gradients are for atoms at rest. Vzz is the tensor's principal value of largest size. A coupling is the size of eQVzz/h, for the isotope's tabulated quadrupole moment Q (Stone, IAEA, INDC(NDS)-0833, 2021, and for Bi arXiv:2503.19488). A site's number counts its element's sites in the structure's order. The gradients are calculated with harder PAW data than usual, which can change the gradients at elements other than Bi by about a tenth.", "Spin–orbit coupling is left out, which can move the gradients at and beside Bi. In our tests it moved some heavy elements' by next to nothing, and Bi's in Bi₂Se₃ by over half."], "caution": "Some of these results are doubtful; see the notes after them.", "structure": {"cell": {"a": 7.803, "b": 13.204, "c": 5.792, "beta": 99.6}, "sites": [["Mg", "8f", 0.1059, 0.1541, 0.0189], ["Mg", "8f", 0.233, 0.4439, 0.443], ["Rh", "4e", 0, 0.0009, 0.25], ["Bi", "4e", 0, 0.6496, 0.25]], "relaxed_in": "r²SCAN", "starting_structure": "a calculated one from the Alexandria database"}, "values": {"sites": {"Mg1": {"Vzz_1e21_V_per_m2": -1.62, "asymmetry": 0.74, "isotope": "25Mg", "quadrupole_coupling_size_MHz": 7.81, "highest_NQR_line_MHz": 2.16}, "Mg2": {"Vzz_1e21_V_per_m2": -1.88, "asymmetry": 0.73, "isotope": "25Mg", "quadrupole_coupling_size_MHz": 9.07, "highest_NQR_line_MHz": 2.51}, "Rh": {"Vzz_1e21_V_per_m2": -17.0, "asymmetry": 0.13}, "Bi": {"Vzz_1e21_V_per_m2": 7.61, "asymmetry": 0.35, "Vzz_axis": "at 81° to its shortest bond (to Mg)", "isotope": "209Bi", "quadrupole_coupling_size_MHz": 77.7, "highest_NQR_line_MHz": 12.8}}}, "ground_state": {"method": "r²SCAN", "program": "dft", "energy_above_hull_meV_per_atom": 66, "magnetic_order": "none"}, "notes_on_the_results": {"notes": ["At Bi, a coarser mesh of k-points changes the gradient by 9%.", "By Löwdin's projections, Bi's p orbital along the axis of Vzz holds 1.57 electrons, and the two across it 1.61 each on average. These counts move charge from anions to cations, so they compare only between sites with like neighbours, and to about 0.03 electron. In our tests an imbalance of under 0.2 electron followed the gradient poorly.", "At Mg1, Mg2 and Rh, a coarser mesh of k-points may change the gradient by up to a quarter, or by 0.04 × 10²¹ V/m² where it is small."]}, "run_times": {"this_property": ["r²SCAN single point with electric field gradients, 2 runs (12 atoms, 800 eV cutoff): 23 s (336 k-points) and 58 s (640 k-points) on 16 vCPUs (AMD EPYC).", "r²SCAN single point (12 atoms, 336 k-points): 24 s on 16 vCPUs (AMD EPYC).", "Together these used 28 vCPU-minutes."]}}